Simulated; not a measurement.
{"material": "monolayer PtS₂ on Zn(0001)", "family": "contacts to monolayer semiconductors", "design": {"channel": "PtS2", "contact": "Zn", "face": null}, "system": "monolayer PtS₂ on Zn(0001)", "channel": "PtS₂", "contact": "Zn", "contact_structure": "hcp", "contact_face": "(0001)", "method": "One unstrained sheet on a slab of the contact, relaxed in r²SCAN+rVV10 by our DFT code, with 0.1 eV of Gaussian smearing, from a structure that the learned potential PET-MAD had chosen and relaxed. The Fermi level and the electrostatic potential are from r²SCAN+rVV10 single points in our DFT code. The work of separation is from r²SCAN+rVV10 single points on the whole and its two parts, in our DFT code. The free sheet's HSE06 band edges, from our DFT code, with corrections for spin–orbit coupling and the k-mesh from r²SCAN+rVV10 in VASP 6.6.1 (our patched build), are placed by the electrostatic potential at the sheet's innermost atoms. The values are the cells' weighted mean. The sheet can shift the work function even of this contact's underside, so that is taken from a single point on each bare slab, with the contact's atoms left in place, in r²SCAN+rVV10 in our DFT code. The change in the vacuum level is counted from that bare underside too, so it includes any change that the sheet makes by moving the contact's top atoms.", "check_against_measurements": {"summary": "Against published spectra of 18 monolayers on clean conductors (such as those of Bruix et al.), hole barriers were 0.20 eV off (root mean square, and 0.64 at worst), and the change from one channel to another 0.13 eV off, while three monolayer transistors' electron barriers (Xing et al. and Liu et al.) were 0.16 to 0.63 eV under the calculated ones. The change from one contact to another is much less sure: in those spectra it was 0.23 eV off, no better than predicting no change (0.20), and in devices, mostly of thicker flakes that were calculated as one sheet, it was 0.34 eV off against 0.42, a gain that rests on one laboratory's series, with only 5 of 14 large calculated changes measured at half their size or more. One more measured contact gave no result, as its relaxation didn't settle. A later comparison, with one spectrum each of MoSSe, WSSe, PtTe₂, phosphorene, arsenene and PbI₂ (such as that of Sakano et al.), was worse: their hole barriers were 0.38 eV off (0.73 for phosphorene), and a change of channel 0.41 eV, against 0.73 for predicting none. Beyond those, only the dichalcogenides of Mo and W, PtSe₂, InSe and GaSe were compared. The other properties, the metallic compounds and most of the other contacts weren't.", "properties": {"electron barrier": {"bar": "missed, with an error of 0.23 eV in a change of contact in spectra, against 0.20 for predicting no change, though it met the bar in devices and, over all the spectra, for a change of channel", "least_change_taken_as_resolved": "0.45 eV"}, "hole barrier": {"bar": "missed, with an error of 0.23 eV in a change of contact in spectra, against 0.20 for predicting no change, though it met the bar in devices and, over all the spectra, for a change of channel", "least_change_taken_as_resolved": "0.45 eV"}}, "failed": {"a barrier's change between two contacts, against spectra": "an error in a change of 0.23 eV, against a bar of 0.40 and 0.20 for predicting no change, though it beat that against devices"}}, "limits": "This is an ideal, clean and static contact to an undoped sheet, unlike a metal that is evaporated straight onto one. The free sheet's edges are moved rigidly, which leaves out the contact's screening of the gap and the mixing of their states. Barriers read from transistors can be far lower. Only pure Fe, Co and Ni have spin, and no charge density wave is looked for, though a contact's free top layer can relax into one. A thin slab's work function and the change in its vacuum level swing with its thickness, and the sheet can settle differently on each slab. Here the two slabs' changes are 0.04 eV apart (0.8% of the work function).", "definitions": "The electron barrier is the sheet's conduction edge less the Fermi level, and the hole barrier the Fermi level less its valence edge. The spacing is between the two facing planes of atoms. The work of separation parts the two without letting either relax.", "free_sheet": {"structure": "1T", "lattice_A": [3.523, 3.523], "ionisation_energy_eV": 6.964, "electron_affinity_eV": 4.313}, "values": {"electron_barrier_eV": 0.631, "hole_barrier_eV": 2.019, "work_function_of_slab_underside_eV": 4.165, "vacuum_level_change_on_adding_sheet_eV": 0.732, "rigid_work_of_separation_J_per_m2": 0.642, "spacing_between_outer_planes_A": 2.822}, "cells": [{"contact_thickness": "4 planes", "contact_strains": [-0.01, -0.01], "area_A2": 75.25, "weight": 0.5, "values": {"electron_barrier_eV": 0.631, "hole_barrier_eV": 2.02, "work_function_of_slab_underside_eV": 4.153, "vacuum_level_change_on_adding_sheet_eV": 0.749, "rigid_work_of_separation_J_per_m2": 0.635, "spacing_between_outer_planes_A": 2.85}, "largest_force_eV_per_A": 0.026, "structure_from_learned_potential": {"cell_A": [[-1.762, 9.154, 0.0], [-7.047, -6.103, 0.0], [0.0, 0.0, 26.95]], "symbols": ["Pt", "S", "S", "Pt", "S", "S", "Pt", "S", "S", "Pt", "S", "S", "Pt", "S", "S", "Pt", "S", "S", "Pt", "S", "S", "Zn", "Zn", "Zn", "Zn", "Zn", "Zn", "Zn", "Zn", "Zn", "Zn", "Zn", "Zn", "Zn", "Zn", "Zn", "Zn", "Zn", "Zn", "Zn", "Zn", "Zn", "Zn", "Zn", "Zn", "Zn", "Zn", "Zn", "Zn", "Zn", "Zn", "Zn", "Zn", "Zn", "Zn", "Zn", "Zn", "Zn", "Zn", "Zn", "Zn", "Zn", "Zn", "Zn", "Zn", "Zn", "Zn", "Zn", "Zn", "Zn", "Zn", "Zn", "Zn"], "positions_A": [[-7.782, 2.494, 18.691], [-7.77, 4.565, 19.887], [-6.037, 3.466, 17.408], [-9.547, 5.552, 18.618], [-9.562, 7.557, 19.918], [-7.817, 6.599, 17.368], [-6.022, 5.548, 18.576], [-5.999, 7.555, 19.866], [-4.224, 6.559, 17.349], [-7.784, 8.588, 18.675], [-7.772, 10.625, 19.95], [-6.056, 9.608, 17.399], [-2.512, 5.533, 18.648], [-2.526, 7.582, 19.915], [-0.74, 6.567, 17.479], [-4.251, 8.579, 18.601], [-4.255, 10.616, 19.88], [-2.462, 9.603, 17.396], [-6.027, 11.636, 18.64], [-6.05, 13.68, 19.875], [-4.273, 12.66, 17.383], [-0.047, 0.035, 14.944], [-1.074, 2.361, 14.354], [-2.565, 0.239, 14.317], [-4.083, -1.854, 14.319], [-5.558, -4.038, 14.339], [-2.12, 4.733, 14.45], [-3.676, 2.592, 14.401], [-5.086, 0.488, 14.951], [-6.599, -1.662, 14.789], [-3.265, 7.044, 14.735], [-4.735, 4.936, 14.339], [-6.217, 2.865, 14.973], [-7.703, 0.717, 15.024], [-1.355, -0.626, 11.959], [-2.439, 1.721, 11.959], [-3.93, -0.391, 11.959], [-5.42, -2.504, 11.959], [-6.911, -4.616, 11.959], [-3.523, 4.068, 11.959], [-5.014, 1.956, 11.959], [-6.504, -0.156, 11.959], [-0.949, 3.834, 11.959], [-4.607, 6.416, 11.959], [-6.098, 4.303, 11.959], [-7.589, 2.191, 11.959], [-2.033, 6.181, 11.959], [0.0, 0.0, 9.486], [-1.084, 2.347, 9.486], [-2.575, 0.235, 9.486], [-4.065, -1.878, 9.486], [-5.556, -3.99, 9.486], [-2.168, 4.694, 9.486], [-3.659, 2.582, 9.486], [-5.149, 0.469, 9.486], [-6.64, -1.643, 9.486], [-3.252, 7.041, 9.486], [-4.743, 4.929, 9.486], [-6.234, 2.816, 9.486], [-7.724, 0.704, 9.486], [-1.355, -0.626, 7.0], [-2.439, 1.721, 7.0], [-3.93, -0.391, 7.0], [-5.42, -2.504, 7.0], [-6.911, -4.616, 7.0], [-3.523, 4.068, 7.0], [-5.014, 1.956, 7.0], [-6.504, -0.156, 7.0], [-0.949, 3.834, 7.0], [-4.607, 6.416, 7.0], [-6.098, 4.303, 7.0], [-7.589, 2.191, 7.0], [-2.033, 6.181, 7.0]]}, "structure_after_dft": {"cell_A": [[-1.762, 9.154, 0.0], [-7.047, -6.103, 0.0], [0.0, 0.0, 26.95]], "symbols": ["Pt", "S", "S", "Pt", "S", "S", "Pt", "S", "S", "Pt", "S", "S", "Pt", "S", "S", "Pt", "S", "S", "Pt", "S", "S", "Zn", "Zn", "Zn", "Zn", "Zn", "Zn", "Zn", "Zn", "Zn", "Zn", "Zn", "Zn", "Zn", "Zn", "Zn", "Zn", "Zn", "Zn", "Zn", "Zn", "Zn", "Zn", "Zn", "Zn", "Zn", "Zn", "Zn", "Zn", "Zn", "Zn", "Zn", "Zn", "Zn", "Zn", "Zn", "Zn", "Zn", "Zn", "Zn", "Zn", "Zn", "Zn", "Zn", "Zn", "Zn", "Zn", "Zn", "Zn", "Zn", "Zn", "Zn", "Zn"], "positions_A": [[-7.834, 2.454, 18.691], [-7.831, 4.512, 19.902], [-6.081, 3.441, 17.416], [-9.594, 5.51, 18.633], [-9.607, 7.522, 19.911], [-7.844, 6.542, 17.381], [-6.073, 5.511, 18.631], [-6.059, 7.532, 19.888], [-4.3, 6.515, 17.373], [-7.835, 8.55, 18.675], [-7.824, 10.586, 19.938], [-6.104, 9.574, 17.395], [-2.562, 5.498, 18.659], [-2.571, 7.54, 19.912], [-0.788, 6.53, 17.449], [-4.308, 8.545, 18.625], [-4.301, 10.58, 19.886], [-2.515, 9.56, 17.389], [-6.072, 11.602, 18.657], [-6.083, 13.64, 19.897], [-4.318, 12.626, 17.386], [-0.028, 0.038, 14.847], [-1.076, 2.36, 14.332], [-2.574, 0.253, 14.324], [-4.07, -1.861, 14.356], [-5.553, -4.019, 14.36], [-2.14, 4.72, 14.418], [-3.667, 2.594, 14.404], [-5.114, 0.483, 14.843], [-6.625, -1.633, 14.562], [-3.221, 7.068, 14.452], [-4.73, 4.937, 14.363], [-6.216, 2.852, 14.912], [-7.718, 0.713, 14.954], [-1.355, -0.626, 11.958], [-2.439, 1.721, 11.958], [-3.93, -0.391, 11.958], [-5.42, -2.504, 11.958], [-6.911, -4.616, 11.958], [-3.523, 4.068, 11.958], [-5.014, 1.956, 11.958], [-6.504, -0.156, 11.958], [-0.949, 3.834, 11.958], [-4.607, 6.416, 11.958], [-6.098, 4.303, 11.958], [-7.589, 2.191, 11.958], [-2.033, 6.181, 11.958], [0.0, 0.0, 9.511], [-1.084, 2.347, 9.511], [-2.575, 0.235, 9.511], [-4.065, -1.878, 9.511], [-5.556, -3.99, 9.511], [-2.168, 4.694, 9.511], [-3.659, 2.582, 9.511], [-5.149, 0.469, 9.511], [-6.64, -1.643, 9.511], [-3.252, 7.041, 9.511], [-4.743, 4.929, 9.511], [-6.234, 2.816, 9.511], [-7.724, 0.704, 9.511], [-1.355, -0.626, 7.044], [-2.439, 1.721, 7.044], [-3.93, -0.391, 7.044], [-5.42, -2.504, 7.044], [-6.911, -4.616, 7.044], [-3.523, 4.068, 7.044], [-5.014, 1.956, 7.044], [-6.504, -0.156, 7.044], [-0.949, 3.834, 7.044], [-4.607, 6.416, 7.044], [-6.098, 4.303, 7.044], [-7.589, 2.191, 7.044], [-2.033, 6.181, 7.044]]}}, {"contact_thickness": "5 planes", "contact_strains": [-0.01, -0.01], "area_A2": 75.25, "weight": 0.5, "values": {"electron_barrier_eV": 0.632, "hole_barrier_eV": 2.018, "work_function_of_slab_underside_eV": 4.176, "vacuum_level_change_on_adding_sheet_eV": 0.714, "rigid_work_of_separation_J_per_m2": 0.65, "spacing_between_outer_planes_A": 2.793}, "largest_force_eV_per_A": 0.037, "structure_from_learned_potential": {"cell_A": [[-1.762, 9.154, 0.0], [-7.047, -6.103, 0.0], [0.0, 0.0, 29.43]], "symbols": ["Pt", "S", "S", "Pt", "S", "S", "Pt", "S", "S", "Pt", "S", "S", "Pt", "S", "S", "Pt", "S", "S", "Pt", "S", "S", "Zn", "Zn", "Zn", "Zn", "Zn", "Zn", "Zn", "Zn", "Zn", "Zn", "Zn", "Zn", "Zn", "Zn", "Zn", "Zn", "Zn", "Zn", "Zn", "Zn", "Zn", "Zn", "Zn", "Zn", "Zn", "Zn", "Zn", "Zn", "Zn", "Zn", "Zn", "Zn", "Zn", "Zn", "Zn", "Zn", "Zn", "Zn", "Zn", "Zn", "Zn", "Zn", "Zn", "Zn", "Zn", "Zn", "Zn", "Zn", "Zn", "Zn", "Zn", "Zn", "Zn", "Zn", "Zn", "Zn", "Zn", "Zn", "Zn", "Zn", "Zn", "Zn", "Zn", "Zn", "Zn"], "positions_A": [[-12.924, -3.747, 21.119], [-12.93, -1.702, 22.364], [-11.154, -2.752, 19.878], [-14.706, -0.702, 21.101], [-14.741, 1.334, 22.367], [-12.947, 0.358, 19.881], [-11.169, -0.682, 21.089], [-11.168, 1.316, 22.404], [-9.44, 0.358, 19.836], [-12.939, 2.355, 21.174], [-12.939, 4.406, 22.43], [-11.179, 3.37, 19.966], [-7.653, -0.701, 21.054], [-7.634, 1.314, 22.356], [-5.843, 0.332, 19.886], [-9.398, 2.35, 21.137], [-9.388, 4.388, 22.402], [-7.647, 3.364, 19.865], [-11.168, 5.411, 21.158], [-11.165, 7.476, 22.349], [-9.43, 6.377, 19.847], [-0.05, 0.019, 16.993], [-1.088, 2.39, 17.274], [-2.595, 0.243, 17.508], [-4.064, -1.927, 17.415], [-5.568, -3.987, 16.861], [-2.177, 4.67, 16.812], [-3.704, 2.625, 17.418], [-5.198, 0.463, 17.448], [-6.598, -1.622, 16.839], [-3.228, 7.016, 17.322], [-4.746, 4.944, 16.819], [-6.234, 2.804, 16.893], [-7.734, 0.711, 16.826], [-1.355, -0.626, 14.453], [-2.439, 1.721, 14.453], [-3.93, -0.391, 14.453], [-5.42, -2.504, 14.453], [-6.911, -4.616, 14.453], [-3.523, 4.068, 14.453], [-5.014, 1.956, 14.453], [-6.504, -0.156, 14.453], [-0.949, 3.834, 14.453], [-4.607, 6.416, 14.453], [-6.098, 4.303, 14.453], [-7.589, 2.191, 14.453], [-2.033, 6.181, 14.453], [0.0, 0.0, 11.956], [-1.084, 2.347, 11.956], [-2.575, 0.235, 11.956], [-4.065, -1.878, 11.956], [-5.556, -3.99, 11.956], [-2.168, 4.694, 11.956], [-3.659, 2.582, 11.956], [-5.149, 0.469, 11.956], [-6.64, -1.643, 11.956], [-3.252, 7.041, 11.956], [-4.743, 4.929, 11.956], [-6.234, 2.816, 11.956], [-7.724, 0.704, 11.956], [-1.355, -0.626, 9.492], [-2.439, 1.721, 9.492], [-3.93, -0.391, 9.492], [-5.42, -2.504, 9.492], [-6.911, -4.616, 9.492], [-3.523, 4.068, 9.492], [-5.014, 1.956, 9.492], [-6.504, -0.156, 9.492], [-0.949, 3.834, 9.492], [-4.607, 6.416, 9.492], [-6.098, 4.303, 9.492], [-7.589, 2.191, 9.492], [-2.033, 6.181, 9.492], [0.0, 0.0, 7.0], [-1.084, 2.347, 7.0], [-2.575, 0.235, 7.0], [-4.065, -1.878, 7.0], [-5.556, -3.99, 7.0], [-2.168, 4.694, 7.0], [-3.659, 2.582, 7.0], [-5.149, 0.469, 7.0], [-6.64, -1.643, 7.0], [-3.252, 7.041, 7.0], [-4.743, 4.929, 7.0], [-6.234, 2.816, 7.0], [-7.724, 0.704, 7.0]]}, "structure_after_dft": {"cell_A": [[-1.762, 9.154, 0.0], [-7.047, -6.103, 0.0], [0.0, 0.0, 29.43]], "symbols": ["Pt", "S", "S", "Pt", "S", "S", "Pt", "S", "S", "Pt", "S", "S", "Pt", "S", "S", "Pt", "S", "S", "Pt", "S", "S", "Zn", "Zn", "Zn", "Zn", "Zn", "Zn", "Zn", "Zn", "Zn", "Zn", "Zn", "Zn", "Zn", "Zn", "Zn", "Zn", "Zn", "Zn", "Zn", "Zn", "Zn", "Zn", "Zn", "Zn", "Zn", "Zn", "Zn", "Zn", "Zn", "Zn", "Zn", "Zn", "Zn", "Zn", "Zn", "Zn", "Zn", "Zn", "Zn", "Zn", "Zn", "Zn", "Zn", "Zn", "Zn", "Zn", "Zn", "Zn", "Zn", "Zn", "Zn", "Zn", "Zn", "Zn", "Zn", "Zn", "Zn", "Zn", "Zn", "Zn", "Zn", "Zn", "Zn", "Zn", "Zn"], "positions_A": [[-12.93, -3.756, 21.012], [-12.928, -1.713, 22.244], [-11.154, -2.771, 19.748], [-14.702, -0.708, 20.995], [-14.729, 1.321, 22.254], [-12.937, 0.35, 19.75], [-11.165, -0.699, 20.984], [-11.165, 1.304, 22.28], [-9.429, 0.339, 19.718], [-12.936, 2.345, 21.059], [-12.938, 4.394, 22.302], [-11.178, 3.357, 19.824], [-7.655, -0.709, 20.968], [-7.64, 1.311, 22.248], [-5.844, 0.319, 19.764], [-9.401, 2.338, 21.028], [-9.39, 4.378, 22.28], [-7.654, 3.356, 19.741], [-11.168, 5.4, 21.041], [-11.166, 7.455, 22.239], [-9.427, 6.377, 19.729], [-0.029, 0.018, 16.864], [-1.088, 2.369, 17.05], [-2.586, 0.242, 17.33], [-4.077, -1.914, 17.233], [-5.566, -3.988, 16.747], [-2.178, 4.679, 16.742], [-3.69, 2.605, 17.205], [-5.19, 0.471, 17.277], [-6.613, -1.628, 16.75], [-3.263, 7.04, 17.016], [-4.755, 4.93, 16.733], [-6.24, 2.81, 16.787], [-7.732, 0.714, 16.749], [-1.355, -0.626, 14.392], [-2.439, 1.721, 14.392], [-3.93, -0.391, 14.392], [-5.42, -2.504, 14.392], [-6.911, -4.616, 14.392], [-3.523, 4.068, 14.392], [-5.014, 1.956, 14.392], [-6.504, -0.156, 14.392], [-0.949, 3.834, 14.392], [-4.607, 6.416, 14.392], [-6.098, 4.303, 14.392], [-7.589, 2.191, 14.392], [-2.033, 6.181, 14.392], [0.0, 0.0, 12.005], [-1.084, 2.347, 12.005], [-2.575, 0.235, 12.005], [-4.065, -1.878, 12.005], [-5.556, -3.99, 12.005], [-2.168, 4.694, 12.005], [-3.659, 2.582, 12.005], [-5.149, 0.469, 12.005], [-6.64, -1.643, 12.005], [-3.252, 7.041, 12.005], [-4.743, 4.929, 12.005], [-6.234, 2.816, 12.005], [-7.724, 0.704, 12.005], [-1.355, -0.626, 9.648], [-2.439, 1.721, 9.648], [-3.93, -0.391, 9.648], [-5.42, -2.504, 9.648], [-6.911, -4.616, 9.648], [-3.523, 4.068, 9.648], [-5.014, 1.956, 9.648], [-6.504, -0.156, 9.648], [-0.949, 3.834, 9.648], [-4.607, 6.416, 9.648], [-6.098, 4.303, 9.648], [-7.589, 2.191, 9.648], [-2.033, 6.181, 9.648], [0.0, 0.0, 7.213], [-1.084, 2.347, 7.213], [-2.575, 0.235, 7.213], [-4.065, -1.878, 7.213], [-5.556, -3.99, 7.213], [-2.168, 4.694, 7.213], [-3.659, 2.582, 7.213], [-5.149, 0.469, 7.213], [-6.64, -1.643, 7.213], [-3.252, 7.041, 7.213], [-4.743, 4.929, 7.213], [-6.234, 2.816, 7.213], [-7.724, 0.704, 7.213]]}}], "notes_on_the_results": {"notes": ["in the first cell, the contact's top atoms have rearranged, by up to 0.41 Å over the learned potential's relaxation and DFT's, while the slab's underside was held flat, so the barriers and the step in the vacuum level include any change that this makes in the contact"]}, "run_times": ["starting structure from the learned potential PET-MAD, 2 runs (73 to 86 atoms): 75 to 78 s each on 16 vCPUs (AMD EPYC).", "r²SCAN+rVV10 relaxation in our DFT code, 2 runs (73 to 86 atoms): 289 to 500 s each on 16 vCPUs (AMD EPYC, Intel Xeon).", "r²SCAN+rVV10 single point in our DFT code, 2 runs (73 to 86 atoms): 125 to 316 s each on 60 vCPUs (AMD EPYC).", "r²SCAN+rVV10 single points on the whole and its two parts in our DFT code, 2 runs (73 to 86 atoms): 206 to 231 s each on 16 vCPUs (Intel Xeon).", "single point in r²SCAN+rVV10, in our DFT code, 2 runs (52 to 65 atoms): 64 to 85 s each on 16 vCPUs (AMD EPYC, Intel Xeon)."]}